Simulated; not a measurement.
{"formula": "BaAlPbH", "space_group": "P3m1", "property": "effective masses", "method": {"name": "r²SCAN+rVV10 without spin–orbit coupling or phonons, as the bare bands' conductivity masses, averaged over each edge's carriers at 300 K", "program": "The DFT code and BoltzTraP2 26.3.1"}, "notes": ["A carrier's mass is the harmonic mean over directions.", "The distance to the next band is the least at one k-point, among the states within 0.1 eV of the edge.", "Spin–orbit coupling on its heavy atoms can change the masses markedly.", "Spin–orbit coupling splits a degenerate valence top, and can make the holes' density-of-states mass lighter.", "The remaining notes are on the crystal's structure and ground state.", "The ground state's two gaps alone don't show whether spin–orbit coupling has inverted the bands.", "Without spin–orbit coupling, the gap in r²SCAN+rVV10 of a compound of Pb, Bi or Po can be far wider than the real one, as it is in PbTe and Bi₂Te₃.", "With spin–orbit coupling a gap in r²SCAN+rVV10 is usually too narrow, unless the bands are inverted, so it needn't be nearer the real one than the gap without."], "caution": "Some of these results are doubtful; see the notes after them.", "structure": {"cell": {"a": 4.639, "c": 5.322}, "sites": [["Ba", "1a", 0, 0, 0], ["Al", "1b", "1/3", "2/3", 0.4257], ["Pb", "1c", "2/3", "1/3", 0.5536], ["H", "1b", "1/3", "2/3", 0.1036]], "relaxed_in": "r²SCAN+rVV10", "starting_structure": "a calculated one, made by putting other elements into a structure from the Materials Project or the Crystallography Open Database and relaxing it with the learned potential PET-OMat"}, "values": {"electron_mass_mₑ": 0.13, "electron_masses_by_direction_mₑ": {"in the ab plane": 0.089, "along c": 0.72}, "electron_density_of_states_mass_mₑ": 0.17, "effective_density_of_conduction_states_at_300_K_per_cm3": 1.7e+18, "conduction_bottom_at": "A", "distance_to_the_next_conduction_band_eV": 0.8, "hole_mass_mₑ": 0.19, "hole_masses_by_direction_mₑ": {"in the ab plane": 0.14, "along c": 0.87}, "hole_density_of_states_mass_mₑ": 0.4, "effective_density_of_valence_states_at_300_K_per_cm3": 6.4e+18, "valence_top_at": "A", "distance_to_the_next_valence_band_eV": 0.0}, "ground_state": {"method": "r²SCAN+rVV10", "program": "dft", "energy_above_hull_meV_per_atom": 0, "magnetic_order": "none"}, "notes_on_the_results": {"notes": ["Two bands meet at the valence top, to within 5 meV.", "Spin–orbit coupling may invert these bands, which would make these masses false."], "on_the_method": {"known_error": "Spin–orbit coupling takes much of this crystal's gap, so these masses can be far off, which our tests don't cover."}}, "run_times": {"this_property": ["r²SCAN+rVV10 single point with band energies, 6 runs (4 atoms, 288 k-points): from 8 s (bands at 62 k-points) to 13 s (bands at 187 k-points) on 4 vCPUs (AMD EPYC), summing to 58 s.", "BoltzTraP2, band interpolation and Boltzmann transport (4 atoms, 4 bands, 722 irreducible k-points): 33 s on 4 vCPUs (AMD EPYC).", "Together these used 6.1 vCPU-minutes."]}}